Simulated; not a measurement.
{"formula": "Re", "space_group": "P6_3/mmc", "property": "the elastic constants, and the bulk, shear and Young's moduli, in a hybrid", "method": {"name": "small strains in a hybrid, starting from the crystal as relaxed in r²SCANh", "program": "dft", "run_in": "r²SCANh", "as_run": ["The DFT code strained the relaxed crystal in r²SCANh. Its stresses are corrected for a coarse k-mesh by runs of r²SCAN. r²SCAN has next to no gap there, so that correction is rough. With unscreened exchange a metal's shear constants may be further off."], "in_general": "The crystal is strained slightly along each independent direction, in the hybrid that relaxed it and its own magnetic order. Each cell's atoms are relaxed on a coarse k-mesh, and r²SCAN's change of stress on a fine one corrects for that, except in a magnetic or correlated insulator, or where a strain nearly closes r²SCAN's gap. The moduli are Hill's means at 0 K. The DFT code relaxes the crystal and each strained cell's atoms, and gives the stresses. Our own scripts combine them and fit the constants."}, "caution": "Some of these results are doubtful; see the notes after them.", "values": {"bulk_modulus_in_GPa": 401, "shear_modulus_in_GPa": 194, "Young's_modulus_in_GPa": 501}, "structure": {"cell": {"a": 2.75, "c": 4.454}, "sites": [["Re", "2c", "1/3", "2/3", 0.25]], "relaxed_in": "r²SCANh", "starting_structure": "a measured one from the Crystallography Open Database"}, "notes_on_the_results": {"notes": ["The DFT code strained the relaxed crystal in r²SCANh. Its stresses are corrected for a coarse k-mesh by runs of r²SCAN. r²SCAN has next to no gap there, so that correction is rough. With unscreened exchange a metal's shear constants may be further off.", "Elastic constants in GPa (atoms relaxed under strains of about 2%, x along a and y in the plane of a and b): C₁₁ = 698, C₁₂ = 291, C₁₃ = 219, C₃₃ = 753, C₄₄ = 157.", "A polycrystal, by Hill's mean: bulk modulus 401 GPa, shear modulus 194 GPa, Young's modulus 501 GPa, Poisson's ratio 0.29.", "With 2,560 k-points on the coarse mesh in place of 1,764, the bulk and shear moduli are 401 and 195 GPa, and single strains' stiffnesses move by up to 2%.", "Held at the hybrid's lattice and not its own, and with its atoms relaxed, r²SCAN gives a bulk modulus of 407 GPa and a shear modulus of 185 GPa."], "on_the_method": {"caveats": ["With 2,560 k-points on the coarse mesh in place of 1,764, the bulk and shear moduli are 401 and 195 GPa, and single strains' stiffnesses move by up to 2%."]}}, "run_times": {"this_calculation": ["r²SCAN relaxation in a fixed cell for the elastic constants, 5 runs (2 atoms, 16,200 k-points): from 3 s (1 step) to 72 s (8 steps) on 16 vCPUs (AMD EPYC), summing to 2.2 min.", "r²SCANh relaxation in a fixed cell for the elastic constants, 4 runs (2 atoms, 1,764 k-points): from 45 s (1 step) to 13 min (13 steps) on 16 vCPUs (AMD EPYC), summing to 19 min.", "r²SCAN single point for the elastic constants, 10 runs (2 atoms): from 2 s (2,560 k-points) to 9 s (16,200 k-points) on 4 vCPUs, summing to 58 s.", "r²SCAN single point for the elastic constants, 2 runs (2 atoms, 16,200 k-points): 7 to 9 s each on 16 vCPUs (AMD EPYC).", "r²SCANh single point for the elastic constants, 4 runs (2 atoms, 2,560 k-points): 50 s to 2.9 min each on 16 vCPUs, summing to 8.2 min.", "Together these used 8.0 vCPU-hours."]}}